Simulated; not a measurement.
{"formula": "Fe2Ni9Sn", "space_group": "P4/mmm", "property": "electric field gradients and quadrupole couplings", "method": {"name": "r²SCAN", "program": "our DFT code", "known_error": "In our tests on 74 crystals, none a known magnet or with a U, 83 quadrupole couplings lay typically 10% from the measured ones, but small ones can be far off, and in four salts with nearly degenerate d orbitals Fe's Mössbauer splittings were mostly 1.6 to 3 times too large."}, "notes": ["The gradients are for atoms at rest. Vzz is the tensor's principal value of largest size. A coupling is the size of eQVzz/h, for the isotope's tabulated quadrupole moment Q (Stone, IAEA, INDC(NDS)-0833, 2021). A site's number counts its element's sites in the structure's order.", "Spin–orbit coupling is left out, which can move the gradients at and beside Sn. In our tests it moved some heavy elements' by next to nothing, and Bi's in Bi₂Se₃ by over half.", "The gradient at Ni1, Ni2, Ni3 and Ni4 is less sure than the known error says. In our repeats of gradients over 0.3 × 10²¹ V/m² that passed our other checks, our DFT code's and VASP's sizes differed by over a quarter at 17 of 48 sites of Ni and 12 of 44 of Ir, against 4% of all others.", "The gradients are those of the magnetic state, whose order, uneven filling of the orbitals or slight distortion can give a site a gradient or an asymmetry that the structure's symmetry forbids. Where it makes a site's atoms differ, the largest is given. An NQR line leaves out the hyperfine field of that order, which would split it.", "The remaining notes are on the crystal's structure and ground state.", "r²SCAN puts the magnetic metals Cr, Fe and Co too low in energy beside many of their compounds, so one that has been made can seem unstable, most of all where that element is among its competing phases.", "r²SCAN can give a metal moments that are too large, or that the real one lacks, and can choose the wrong order."], "caution": "Some of these results are doubtful; see the notes after them.", "structure": {"cell": {"a": 3.587, "c": 10.673}, "sites": [["Fe", "2g", 0, 0, 0.3394], ["Ni", "1c", 0.5, 0.5, 0], ["Ni", "2e", 0, 0.5, 0.5], ["Ni", "2h", 0.5, 0.5, 0.3389], ["Ni", "4i", 0, 0.5, 0.1811], ["Sn", "1a", 0, 0, 0]], "relaxed_in": "r²SCAN", "starting_structure": "a calculated one from the Alexandria database"}, "values": {"sites": {"Fe": {"Vzz_1e21_V_per_m2": -0.01}, "Ni1": {"Vzz_1e21_V_per_m2": -3.04, "asymmetry": 0.0, "Vzz_axis": "along c", "isotope": "61Ni", "quadrupole_coupling_size_MHz": 11.9, "highest_NQR_line_MHz": 5.94}, "Ni2": {"Vzz_1e21_V_per_m2": -1.08, "asymmetry": 0.89, "Vzz_axis": "along c", "isotope": "61Ni", "quadrupole_coupling_size_MHz": 4.22, "highest_NQR_line_MHz": 2.38}, "Ni3": {"Vzz_1e21_V_per_m2": 0.46, "asymmetry": 0.0, "Vzz_axis": "along c", "isotope": "61Ni", "quadrupole_coupling_size_MHz": 1.8, "highest_NQR_line_MHz": 0.9}, "Ni4": {"Vzz_1e21_V_per_m2": -1.23, "asymmetry": 0.16, "Vzz_axis": "at right angles to c", "isotope": "61Ni", "quadrupole_coupling_size_MHz": 4.83, "highest_NQR_line_MHz": 2.43}, "Sn": {"Vzz_1e21_V_per_m2": 2.5, "asymmetry": 0.0}}}, "ground_state": {"method": "r²SCAN", "program": "our DFT code", "energy_above_hull_meV_per_atom": 18, "magnetic_order": "ferromagnetic", "kind_of_order_is_decided_in_this_method": false}, "notes_on_the_results": {"notes": ["By Löwdin's projections, Ni1's d orbitals hold 8.95 electrons, and dxy + dx²−y² − (dxz + dyz)/2 − dz² is −0.01, with z along the axis of Vzz; Ni2's d orbitals hold 8.81 electrons, and dxy + dx²−y² − (dxz + dyz)/2 − dz² is −0.04, with z along the axis of Vzz; Ni4's d orbitals hold 8.86 electrons, and dxy + dx²−y² − (dxz + dyz)/2 − dz² is +0.02, with z along the axis of Vzz. These counts move charge from anions to cations, so they compare only between sites with like neighbours, and to about 0.03 electron. A positive imbalance makes Vzz more positive, but uneven p orbitals, which aren't counted, often outweigh it.", "At Fe and Sn, a coarser mesh of k-points may change the gradient by up to a quarter, or by 0.04 × 10²¹ V/m² where it is small.", "At Fe the asymmetry comes out as 0.00. Only Vzz is given as a value, and it shows only that the gradient is near zero, since in a metal so small a one may be mostly the k-mesh's noise.", "Where the asymmetry is near 1, Vzz's sign and axis say little.", "The remaining notes are on the crystal's structure and ground state.", "The magnetic order is undecided, since the lowest states are too close to rank with confidence."]}, "run_times": {"this_property": ["Our DFT code, r²SCAN single point with electric field gradients, 2 runs (12 atoms, spin-polarised): 40 s (600 k-points) and 73 s (1,296 k-points) on 16 vCPUs (AMD EPYC).", "Our DFT code, r²SCAN single point (12 atoms, 784 k-points, spin-polarised): 54 s on 16 vCPUs (AMD EPYC).", "Together these used 45 vCPU-minutes."]}}